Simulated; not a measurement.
{"formula": "Zr4NbGa3", "space_group": "I4/mcm", "property": "surface energy and work function", "of": {"face": "(1 0 0)", "termination": "Zr, with Ga at 0.68 Å beneath it as cut"}, "method": {"name": "r²SCAN on a slab", "program": "dft", "known_error": "In our r²SCAN tests on four faces of Fe and Ni, work functions were 0.25 to 1.0 eV too low, and Fe's mean surface energy matched measurement; other magnets' are untested."}, "notes": ["The slab was started in the crystal's magnetic order, and no other was tried at the face.", "The surface stress is rough: in our test on one face of a metal, it went from 0.8 to 1.9 N/m with the mesh and the thickness.", "The moments are sizes, for each element's outermost atoms, however deep those lie. Each is within a sphere whose radius is about 0.4 of its atom's shortest bond, so a change in that bond at the face changes the value by that alone.", "The cut breaks 27.9 Zr–Ga (2.89 to 3.07 Å), 14.0 Zr–Nb (3.40 Å) and 7.0 Zr–Zr (3.01 Å) bonds per nm², for the two new faces together.", "The slab is bare and stoichiometric. A learned potential (PET-OMat) chose its cut and starting positions, from which r²SCAN relaxed it. A reconstruction may have been missed, and no other thickness was tried."], "caution": "The crystal's structure or ground state is in some doubt; see the notes after the results.", "structure": {"cell": {"a": 10.781, "c": 5.317}, "sites": [["Zr", "16k", 0.0811, 0.2212, 0], ["Nb", "4b", 0, 0.5, 0.25], ["Ga", "4a", 0, 0, 0.25], ["Ga", "8h", 0.1581, 0.6581, 0]], "relaxed_in": "r²SCAN", "starting_structure": "a calculated one from the Materials Project", "slab": {"atoms": 32, "thickness_A": 10.8, "surface_cell": {"a": 5.32, "b": 10.78, "gamma": 90.0}}}, "values": {"surface_energy_J_per_m2": 1.94, "work_function_eV": 3.73, "tensile_surface_stress_averaged_over_directions_N_per_m": 1.8, "outer_atoms_move_out_from_slab_middle_A": {"Zr": -0.17}, "moment_within_spheres_of_topmost_atoms_μB": {"Zr": 0.2}, "their_moment_within_spheres_in_the_crystal_μB": {"Zr": 0.33}}, "ground_state": {"method": "r²SCAN", "program": "dft", "energy_above_hull_meV_per_atom": 1, "magnetic_order": "antiferromagnetic", "kind_of_order_is_decided_in_this_method": false}, "notes_on_the_results": {"notes": ["The remaining notes are on the crystal's structure and ground state.", "The magnetic order is undecided, since the lowest states are too close to rank with confidence. DFT often gives a metal weak moments that the real one lacks, so this one's may not be real."]}, "run_times": {"this_property": ["The learned potential PET-OMat, first guess at the structure, which DFT may not use (32 atoms): 8 s on 4 vCPUs (AMD EPYC).", "The learned potential PET-OMat, screening and relaxations of candidate slabs, 4 runs (at most 96 atoms): from 55 s (1 face) to 1.8 min (8 faces) on 16 vCPUs, summing to 5.1 min.", "r²SCAN relaxation in a fixed cell, 3 runs (spin-polarised, cell with vacuum): from 2.9 min (32 atoms, 28 k-points, 5 steps) to 7.1 min (96 atoms, 12 k-points, 6 steps) on 16 vCPUs (AMD EPYC), summing to 14 min.", "r²SCAN single point, 6 runs (spin-polarised): from 85 s (32 atoms, 462 k-points) to 14 min (96 atoms, 30 k-points, cell with vacuum) on 16 vCPUs (AMD EPYC), summing to 31 min.", "Together these used 13 vCPU-hours.", "These runs were for 3 cuts of its faces together."]}}